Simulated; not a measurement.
{"formula": "Bi2MgO4", "space_group": "C2/m", "property": "point defect", "of": {"defect": "Sn on Bi's site"}, "method": {"name": "DD-RSH-CAM supercell at one k-point, with the atoms held where r²SCAN left them after a search in PBEsol, and corrected for its size", "program": "VASP 6.6.1, with our DFT code for the band gap and the permittivities, and pydefect 0.10.1 for the correction", "known_error": "Seventeen donors' levels were 0.19 eV from measured ones on average, but the six deeper than 0.1 eV were 0.4 off and the worst 1.7."}, "notes": ["Charges from +1 to −1 were calculated, in a supercell of 56 atoms whose images lie 9.5 Å apart. There, at one mean-value k-point, away from Γ, VASP relaxed eight defect structures with PBEsol, and then, with r²SCAN, the best at each charge that the defect held. A relaxation stops, often at its first step in the second functional, once it is predicted to gain under 4 meV more in the first or 8 meV in the second, and that gain is counted. One that runs out of steps may have up to 50 meV left. The size correction (after Kumagai and Oba) uses a static permittivity of 8 to 42 by axis.", "Only the nearest neighbours are listed, so longer bonds may be left out.", "In our tests on nine oxides of Zn, Cd or main-group metals, DD-RSH-CAM's gap was always wider than the measured one, by 0.7 eV on average. So this gap may be too wide, and levels may lie nearer one edge or both than is given."], "caution": "Some of these results are doubtful; see the notes after them.", "values": {"host_band_gap_eV": 4.06, "stable_charges": [1, -1], "transition_levels": [{"charges": "+1/-1", "above_valence_band_eV": 2.76, "below_conduction_band_eV": 1.31}]}, "structure": {"cell": {"a": 10.306, "b": 3.365, "c": 6.701, "beta": 115.17}, "sites": [["Bi", "4i", 0.2051, 0, 0.2265], ["Mg", "2c", 0, 0, 0.5], ["O", "4i", 0.1679, 0, 0.8056], ["O", "4i", 0.3779, 0, 0.5502]], "relaxed_in": "r²SCAN", "starting_structure": "a calculated one from the Materials Project"}, "ground_state": {"method": "r²SCAN", "program": "our DFT code", "energy_above_hull_meV_per_atom": 49, "magnetic_order": "none"}, "notes_on_the_results": {"notes": ["VASP then ran DD-RSH-CAM on three of the defect's structures and on the perfect cell, with the atoms held. Those are the states that were stable in r²SCAN or might become so, and the hybrid hasn't tested any other charge. The valence-band top is the perfect cell's highest level, moved by r²SCAN's step from its k-point to the true top, and the gap of 4.1 eV is DD-RSH-CAM's by our DFT code. These values leave out spin–orbit coupling, which narrows the ground state's gap by 0.08 eV. DD-RSH-CAM's share of exact exchange falls from 100% at short range to 21% at long range, which is the inverse of the crystal's electronic permittivity, and is half way between at 0.4 Å.", "As the Fermi level rises through the gap, the defect's charge goes from +1 to −1. (+1/−1) lies 2.76 eV above the valence-band top and 1.31 eV below the conduction-band bottom. It takes more than one electron at once (negative U), and there the charge 0 lies 0.25 eV higher.", "Counting from the valence-band top, the study from r²SCAN's energies, in HSE06's gap of 3.2 eV, has (+1/−1) at 2.05 eV. That puts (+1/−1) 1.18 eV below HSE06's conduction-band bottom.", "At a charge of −1, it has 4 O at 2.16 to 2.60 Å, where Bi had 4 O at 2.14 to 2.68 Å. At a charge of +1, it has 5 O at 2.00 to 2.10 Å, where Bi had 3 O at 2.14 to 2.20 Å, and lies 0.6 Å off the site.", "At a charge of +1, DD-RSH-CAM leaves a force of 0.9 eV/Å, net of any in the perfect cell, on an atom, so that state might gain up to some tenths of an eV by relaxing.", "The remaining notes are on the crystal's structure and ground state.", "The crystal's relaxation began in space group C2/m with 14 atoms in the primitive cell, and ended within 0.03 Å of a smaller cell in that group.", "Another structure of this formula, one built by analogy with a form of MgSb₂O₄, in space group P4_2/mbc, lies 39 meV per atom below the crystal.", "Without spin–orbit coupling, a wide gap in r²SCAN of an oxide of Bi is typically within about 10% of the measured edge of absorption."]}, "run_times": {"this_property": ["Our DFT code, r²SCAN DFPT permittivity and Born charges with their ground state (7 atoms, 108 k-points, further k-points of its own for the field's response): 9 s on 16 vCPUs (AMD EPYC).", "Our DFT code, RPA@r²SCAN dielectric matrix at one q-point with its ground state (7 atoms, 9 k-points, 944 empty bands, 150 eV screening cutoff): 10 s on 16 vCPUs (AMD EPYC).", "Our DFT code, DD-RSH-CAM single point (7 atoms, 108 k-points): 39 s on 16 vCPUs (AMD EPYC).", "Our DFT code, DD-RSH-CAM's screened stand-in single point with band energies (7 atoms, 108 k-points, bands at 3 k-points): 37 s on 16 vCPUs (Intel Xeon).", "Our DFT code, r²SCAN single point, 2 runs (7 atoms): 7 s (108 k-points) and 19 s (450 k-points) on 4 vCPUs.", "Our DFT code, HSE06 single point with band energies (7 atoms, 108 k-points, bands at 3 k-points): 45 s on 16 vCPUs (Intel Xeon).", "Our DFT code, r²SCAN single point with band energies (7 atoms, 225 k-points, bands at 4 k-points): 9 s on 4 vCPUs (Intel Xeon Platinum 8488C).", "Our DFT code, r²SCAN DFPT Γ-point phonons, permittivity and Born charges with their ground state (7 atoms, 108 k-points, further k-points of its own for the field's response): 13 s on 16 vCPUs (AMD EPYC).", "pydefect, finite-size charge corrections, 9 runs: 3 to 4 s each on 4 vCPUs (AMD EPYC), summing to 30 s.", "Its runs, timed or not, include those on the perfect crystal, and the semilocal search for the defect's structures."]}}